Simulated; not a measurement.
{"formula": "K3Mg2SbO6", "space_group": "C2/m", "property": "Mössbauer parameters", "of": {"nucleus": "121Sb"}, "method": {"name": "r²SCAN", "program": "dft", "known_error": "In our tests its isomer shifts missed 16 measured ones by 0.5 mm/s on average, and its quadrupole couplings missed 83 measured ones of various elements, three of them Sb's, by 10% in the median."}, "notes": ["The parameters are for atoms at rest. Velocities are for the γ ray of 37.13 keV. The coupling is eQVzz, for the ground level's tabulated quadrupole moment Q of −543 mb (Stone, IAEA, INDC(NDS)-0833, 2021).", "The isomer shift is against InSb, from the density at the nucleus by a straight line that is fitted to the measured shifts of 16 sites. In our tests that line put InSb itself at +0.47 mm/s, and not at zero. How well it ranks similar crystals hasn't been tested.", "Spin–orbit coupling is left out, which can move the gradients at and beside Sb. In our tests it moved some heavy elements' by next to nothing, and Bi's in Bi₂Se₃ by over half.", "The remaining notes are on the crystal's structure and ground state.", "The gap in r²SCAN is typically 20 to 30% too narrow, by our tests."], "values": {"sites": {"Sb": {"isomer_shift_mm_per_s": 7.55, "quadrupole_coupling_mm_per_s": -1.63, "Vzz_1e21_V_per_m2": 3.71, "asymmetry": 0.05, "Vzz_axis": "at 57° to its shortest bond (to O)"}}}, "structure": {"cell": {"a": 5.453, "b": 9.455, "c": 6.324, "beta": 106.63}, "sites": [["K", "2a", 0, 0, 0], ["K", "4g", 0, 0.3264, 0], ["Mg", "4h", 0, 0.1664, 0.5], ["Sb", "2d", 0, 0.5, 0.5], ["O", "4i", 0.2457, 0, 0.679], ["O", "8j", 0.2165, 0.3429, 0.6762]], "relaxed_in": "r²SCAN", "starting_structure": "a calculated one from the Alexandria database"}, "ground_state": {"method": "r²SCAN", "program": "dft", "energy_above_hull_meV_per_atom": 17, "magnetic_order": "none"}, "notes_on_the_results": {"notes": ["By Löwdin's projections, Sb's valence shell holds 1.04 s and 1.89 p electrons, of which the p orbital along the axis of Vzz holds 0.63 electrons, and the two across it 0.63 each on average. These counts move charge from anions to cations, so they compare only between sites with like neighbours, and to about 0.03 electron. In our tests an imbalance of under 0.2 electron followed the gradient poorly. In a few test crystals an s electron was worth about −19 mm/s of shift, and a p electron +1."]}, "run_times": {"this_property": ["r²SCAN single point with electric field gradients (12 atoms, 240 k-points): 25 s on 4 vCPUs (Intel Xeon).", "r²SCAN single point (12 atoms, 240 k-points): 27 s on 4 vCPUs (Intel Xeon).", "Together these used 3.5 vCPU-minutes."]}}